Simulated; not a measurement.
{"formula": "Na2Mn2(C2O4)(SO3)2·2H2O", "space_group": "C2/c", "property": "Bader charges", "method": {"name": "r²SCAN+U+rVV10 (U = 1.7 eV on Mn), with Bader's analysis of the density", "program": "our DFT code", "known_error": "In our tests on over 100 crystals, our DFT code's and VASP's mean charges of an element differed by 0.01 e in the median, and by about 0.3 e at most, in perchlorates, where our DFT code's match a calculation with all the electrons."}, "notes": ["Sites are numbered by element in the order of the structure's list, and are given only where an element's atoms differ by 0.05 e or more.", "A Bader charge is not an oxidation state: in a salt it's usually smaller, and in an alloy it also counts how the atoms share the space.", "Our own script averages the atoms' charges, and gives any maximum of the density on a bond between two like atoms of a non-metal or metalloid to those atoms.", "The remaining notes are on the crystal's structure and ground state.", "In our tests on oxides of divalent Mn or Ni, the gap in r²SCAN with a U was mostly too narrow, by up to 1.8 eV.", "r²SCAN+U+rVV10 can choose the wrong magnetic order, or give one to a crystal that really has none."], "values": {"mean_charges_e": {"Na": 0.9, "Mn": 1.6, "H": 0.62, "C": 1.74, "S": 2.6, "O": -1.35}, "charges_of_unlike_sites_e": {"O1": -1.28, "O2": -1.29, "O3": -1.29, "O4": -1.4, "O5": -1.41, "O6": -1.41}, "mean_basin_volumes_Å3": {"Na": 9.1, "Mn": 10.4, "H": 1.8, "C": 5.4, "S": 11.1, "O": 16.1}}, "structure": {"cell": {"a": 17.078, "b": 6.262, "c": 11.387, "beta": 114.94}, "sites": [["Na", "8f", 0.0882, 0.178, 0.0984], ["Mn", "8f", 0.1852, 0.3951, 0.8632], ["H", "8f", 0.0758, 0.2384, 0.528], ["H", "8f", 0.0943, 0.163, 0.4132], ["C", "8f", 0.0007, 0.3653, 0.8186], ["S", "8f", 0.2417, 0.1295, 0.3588], ["O", "8f", 0.0574, 0.1339, 0.4579], ["O", "8f", 0.0714, 0.3622, 0.676], ["O", "8f", 0.0732, 0.3647, 0.9131], ["O", "8f", 0.159, 0.2588, 0.3328], ["O", "8f", 0.227, 0.9482, 0.7237], ["O", "8f", 0.2309, 0.074, 0.9286]], "relaxed_in": "r²SCAN+U+rVV10 (U = 1.7 eV on Mn)", "starting_structure": "a measured one from the Crystallography Open Database"}, "ground_state": {"method": "r²SCAN+U+rVV10", "program": "our DFT code", "energy_above_hull_meV_per_atom": 94, "magnetic_order": "antiferromagnetic"}, "run_times": {"this_property": ["Our DFT code, r²SCAN+U+rVV10 single point with Bader charges (96 atoms, 36 k-points, spin-polarised): 4.5 min on 16 vCPUs (AMD EPYC)."]}}